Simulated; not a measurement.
{"stack_from_the_bottom_up": "Ru(0001) | TaSi2(0001)", "subject": "The electrical resistance and the adhesion of a clean, sharp join of two conductors, as at the floor of a via in a chip's wiring.", "series": ["Sharp joins with Ru(0001) (what changes is the other conductor, and with it the match of the lattices)", "Sharp joins with TaSi2(0001) (what changes is the other conductor, and with it the match of the lattices)"], "method": {"structure": "Plane-wave PAW r²SCAN in our DFT code, at 0 K, with a smooth cutoff centred on 450 eV and no spin–orbit coupling. The slab has 30 atoms and 19 Å², with vacuum beyond it and a dipole correction. Its crystals share one plane lattice, at which each bulk was relaxed along the normal. Each lead's outer planes keep that bulk's spacing, and the upper ones move as one block. The rest was relaxed with 36 k-points in the plane and 0.2 eV of Gaussian smearing, without spin.", "search": "The learned potentials PET-MAD-XS and PET-MAD proposed forms, in 360 relaxations and short anneals. Those varied each crystal's translation and twin, and the number of each lead's atoms at its face (by whole formula units), which come from or go to its bulk. 2 of 2 independent searches ended within 0.01 J/m² of PET-MAD's lowest. r²SCAN relaxed 3 forms, and the lowest that kept both leads' crystals whole is given, whose start PET-MAD had put 0.23 J/m² over its own. The faces, their terminations and orientation, and the repeat were chosen, and not searched. The interfaces were kept sharp, so mixing and reaction weren't tried.", "resistance": "Landauer transmission at zero bias between two semi-infinite perfect crystals, from plane-wave PAW DFT in our DFT code, in r²SCAN, PBEsol, LAK (the meta-GGA of Lebeda, Aschebrock and Kümmel) and PBEsol+SOC (with spin–orbit coupling), all on one structure. The junction's potential comes from a slab of 72 atoms, with about 15 Å or more of each crystal, k-points that span 38 Å or more, a Gaussian smearing of 0.1 eV and no search for lower electronic states. Each crystal's potential comes from a bulk run of its own. The plane waves fade out smoothly around 450 eV in r²SCAN, 360 eV in PBEsol, 570 eV in LAK and 360 eV in PBEsol+SOC. The conductance per area, G, is averaged over the electrons' energies at 300 K, with the atoms at rest, and is summed over 1,404 inequivalent k-points in r²SCAN, which the program refined. With G₁ and G₂ the perfect crystals' ballistic conductances, the specific resistance is 1/G − (1/G₁ + 1/G₂)/2, a formula that takes the arriving electrons' directions to be randomised. 1 fΩ m² is 10⁻¹⁵ Ω m².", "adhesion": "The work of adhesion parts two materials. A bare lead is left with a perfect, pure face, for which any atoms come from or go to its bulk. Each half keeps the stack's plane lattice, and was shaken and relaxed by r²SCAN, with no search for reconstructions. The energies are single points with 84 k-points and 0.15 eV of smearing, extrapolated to none, each with a search for lower electronic states, which tries other magnetic orders in r²SCAN only. PBEsol and RPBE use r²SCAN's structures, scaled evenly to their own mean volume of the two leads."}, "checks_and_errors": {"resistance": "This method missed its lab check. On sharp joins of 27 pairs of elemental metals, the main method differed from the resistances measured in cold, mostly sputtered multilayers by a factor of 1.8 on average, with 16 too high, and several off by over threefold. A magnet counted by a quarter of the sum of its two spins' resistances. Without the 4 pairs that mix most in those samples the mean factor was 1.6. Where two pairs' measurements differ by over 75%, it ordered them rightly 83% of the time. Through a layer of h-BN it was many orders of magnitude under the one measurement, whose transferred sheet may not have been in clean contact. We found no usable measurement for a conducting liner, a residue or a compound's join. As a second code, SIESTA with TBtrans repeated 88 of our smaller junctions in PBEsol, on the same structures and by the same formula. Of those, 53 had a liner or residue, and 81 were drawn at random. It gave no result on 2 more. It hadn't finished 2 more. Our DFT code's whole resistance differed from SIESTA's by a median 1.9%, and by at most 17%.", "adhesion": "Works of adhesion missed our lab check, on 12 similar pairs, nearly all with Cu. Clean cells at 0 K differed from the measurements, most of which were made hot, by 99% of their size on average (10 too high).", "our_tests_of_these_stacks": "In 12 stacks, longer leads with refined k-points moved the resistance by under 4%, but by 9% through graphene. In eight, denser k-points moved the work by under 1%. Relaxing 4 Å more of each lead moved the work by up to 3%, and the resistance by up to 4% in six joins and by 5, 9 and 21% through three crystalline films. In 12 joins drawn at random, a search of twice the effort from another seed found a form over 0.01 J/m² lower once, by 0.02 J/m². Another orientation can change both values far more. ", "limits": "A real join is often rough, mixed or contaminated. A small repeat has no widely spaced misfit dislocations, and fixes the crystals' orientation and strain."}, "layers_in_r²SCAN": {"lower Ru": {"crystal": "hcp", "surface_cells": 3, "principal_strains_in_the_plane_percent": [1.0, 1.0], "strain_along_the_normal_percent": -0.5}, "upper TaSi2": {"crystal": "C40", "surface_cells": 1, "principal_strains_in_the_plane_percent": [-1.0, -1.0], "strain_along_the_normal_percent": 0.4, "least_angle_between_its_closest_rows_and_those_of_the_crystal_below_deg": 0}, "atoms_added_to_the_lower_and_the_upper_lead's_perfect_face": [0, 0]}, "resistance": {"by_method": {"r²SCAN": {"specific_resistance_fOhm_m2": 3.27, "conductance_per_fOhm_m2": 0.1985, "perfect_crystal's_ballistic_conductance_per_fOhm_m2": {"lower Ru": 1.67, "upper TaSi2": 0.34}, "percent_of_channels_reflected": {"lower Ru": 88.1, "upper TaSi2": 41.7}, "percent_that_must_reflect_for_want_of_a_channel_at_the_same_wavevector_of_this_cell": {"lower Ru": 80.0, "upper TaSi2": 0.0}, "program's_estimate_of_the_k_sum's_error_in_the_conductance_percent": 1.0}, "PBEsol": {"specific_resistance_fOhm_m2": 3.14, "conductance_per_fOhm_m2": 0.2053, "perfect_crystal's_ballistic_conductance_per_fOhm_m2": {"lower Ru": 1.66, "upper TaSi2": 0.35}, "percent_of_channels_reflected": {"lower Ru": 87.7, "upper TaSi2": 41.4}, "percent_that_must_reflect_for_want_of_a_channel_at_the_same_wavevector_of_this_cell": {"lower Ru": 79.0, "upper TaSi2": 0.0}, "program's_estimate_of_the_k_sum's_error_in_the_conductance_percent": 1.0}, "LAK": {"specific_resistance_fOhm_m2": 3.4, "conductance_per_fOhm_m2": 0.1928, "perfect_crystal's_ballistic_conductance_per_fOhm_m2": {"lower Ru": 1.68, "upper TaSi2": 0.336}, "percent_of_channels_reflected": {"lower Ru": 88.5, "upper TaSi2": 42.6}, "percent_that_must_reflect_for_want_of_a_channel_at_the_same_wavevector_of_this_cell": {"lower Ru": 80.0, "upper TaSi2": 0.0}, "program's_estimate_of_the_k_sum's_error_in_the_conductance_percent": 1.0}, "PBEsol+SOC": {"specific_resistance_fOhm_m2": 3.2, "conductance_per_fOhm_m2": 0.2017, "perfect_crystal's_ballistic_conductance_per_fOhm_m2": {"lower Ru": 1.64, "upper TaSi2": 0.344}, "percent_of_channels_reflected": {"lower Ru": 87.7, "upper TaSi2": 41.4}, "percent_that_must_reflect_for_want_of_a_channel_at_the_same_wavevector_of_this_cell": {"lower Ru": 79.0, "upper TaSi2": 1.0}, "program's_estimate_of_the_k_sum's_error_in_the_conductance_percent": 0.9}}, "range_across_methods_as_percent_of_their_mean": 7.9, "what_it_adds_to_a_via_of_10_by_10_nm_in_r²SCAN_ohm": 32.7, "specific_resistance_if_the_join_scattered_every_electron_at_random_from_r²SCAN's_leads_fOhm_m2": 1.77}, "adhesion": {"lower Ru | upper TaSi2": {"work_of_adhesion_J_m2": {"r²SCAN": 5.33, "PBEsol": 5.56, "RPBE": 4.58}, "work_functions_of_the_parted_faces_in_r²SCAN_eV": {"lower half": 4.92, "upper half": 4.18}}}, "with_copper_for_comparison": {"Cu(111) | Ru(0001)": {"specific_resistance_fOhm_m2": {"r²SCAN": 1.05, "PBEsol": 1.06, "LAK": 1.04}, "work_of_adhesion_J_m2": {"r²SCAN": 3.33, "PBEsol": 3.56, "RPBE": 2.57}}, "Cu(111) | TaSi2(0001)": {"specific_resistance_fOhm_m2": {"r²SCAN": 3.17, "PBEsol": 3.18, "LAK": 3.18, "PBEsol+SOC": 3.11}, "work_of_adhesion_J_m2": {"r²SCAN": 2.81, "PBEsol": 3.08, "RPBE": 2.2}}}, "bonds_and_charges_in_r²SCAN": {"lower Ru | upper TaSi2": {"spacing_of_the_two_first_layers_A": 2.11, "their_ranges_of_heights_A": [0.31, 0.12], "pairs_of_the_two_materials": {"Ru-Si": {"shortest_A": 2.36, "within_3.07_A": {"per_nm2": 20.6, "mean_A": 2.44}}, "Ru-Ta": {"shortest_A": 2.67, "within_3.48_A": {"per_nm2": 20.6, "mean_A": 2.88}}}, "atoms_at_the_interface": {"lower Ru": {"Ru": {"atoms": 3, "mean_bader_charge_e": -0.3}}, "upper TaSi2": {"Ta": {"atoms": 1, "mean_bader_charge_e": 1.07}, "Si": {"atoms": 2, "mean_bader_charge_e": -0.07}}}}, "the leads' deeper relaxed planes": {"lower Ru": {"Ru": {"atoms": 6, "mean_bader_charge_e": 0.0}}, "upper TaSi2": {"Ta": {"atoms": 2, "mean_bader_charge_e": 0.94}, "Si": {"atoms": 4, "mean_bader_charge_e": -0.48}}}, "net_bader_charge_e_per_nm2": {"lower Ru": -4.6, "upper TaSi2": 4.6}}, "structure": {"about": "The relaxed slab. Its first 6 atoms and its next 6 are perfect crystal, which the lower and the upper lead continue.", "cell_A": [[4.7302, 0.0, 0.0], [-2.3651, 4.0965, 0.0], [0.0, 0.0, 33.0]], "atoms_A": [["Ru", 0.0, 0.0, 8.62], ["Ru", 0.0, 2.731, 8.62], ["Ru", 2.365, 1.366, 8.62], ["Ru", -1.577, 2.731, 6.5], ["Ru", 0.788, 1.366, 6.5], ["Ru", 3.153, 0.0, 6.5], ["Ta", 0.781, 0.006, 23.761], ["Si", 3.202, 1.404, 23.761], ["Si", 0.726, 2.705, 23.761], ["Ta", 1.964, 2.054, 25.955], ["Si", -0.401, 0.753, 25.955], ["Si", -0.401, 3.356, 25.955], ["Ru", -1.543, 2.733, 14.907], ["Ru", 0.819, 1.384, 14.905], ["Ru", 3.171, 0.016, 15.22], ["Ru", 2.356, 4.092, 12.846], ["Ru", -0.006, 2.734, 12.831], ["Ru", 2.357, 1.361, 12.843], ["Ru", -1.576, 2.728, 10.721], ["Ru", 0.788, 1.366, 10.721], ["Ru", 3.151, 0.0, 10.752], ["Ta", 0.791, 0.01, 17.197], ["Si", 3.199, 1.447, 17.09], ["Si", 0.748, 2.666, 17.078], ["Ta", 1.969, 2.045, 19.345], ["Si", -0.409, 0.752, 19.352], ["Si", -0.384, 3.344, 19.354], ["Ta", 3.149, 0.007, 21.566], ["Si", 0.738, 1.398, 21.556], ["Si", -1.535, 2.709, 21.556]]}, "run_times": ["r²SCAN relaxation of a bulk crystal, in our DFT code (2 atoms): 7 s on 8 vCPUs (AMD EPYC).", "r²SCAN relaxation of a bulk crystal, in our DFT code (9 atoms): 10 s on 16 vCPUs (AMD EPYC).", "r²SCAN relaxation of the bulk crystals on their common plane lattice, in our DFT code (9 atoms): 21 s on 16 vCPUs (Intel Xeon).", "search for the stack's forms with the learned potentials PET-MAD-XS and PET-MAD, 2 runs (30 atoms): 127 to 128 s each on 16 vCPUs (Intel Xeon).", "r²SCAN relaxation of the stack, in our DFT code, 3 runs (30 atoms): 56 to 170 s each on 16 vCPUs (AMD EPYC).", "r²SCAN single point, in our DFT code, 3 runs (15 to 30 atoms): 376 to 597 s each on 16 vCPUs (AMD EPYC, Intel Xeon).", "r²SCAN relaxation of one of the parted halves, in our DFT code, 2 runs (15 atoms): 23 to 33 s each on 16 vCPUs (AMD EPYC, Intel Xeon).", "PBEsol relaxation of a bulk crystal, in our DFT code (2 atoms): 10 s on 8 vCPUs (AMD EPYC).", "PBEsol relaxation of a bulk crystal, in our DFT code (9 atoms): 11 s on 16 vCPUs (AMD EPYC).", "PBEsol single point, in our DFT code, 3 runs (15 to 30 atoms): 74 to 249 s each on 16 vCPUs (AMD EPYC, Intel Xeon).", "RPBE relaxation of a bulk crystal, in our DFT code (2 atoms): 7 s on 8 vCPUs (AMD EPYC).", "RPBE relaxation of a bulk crystal, in our DFT code (9 atoms): 15 s on 16 vCPUs (AMD EPYC).", "RPBE single point, in our DFT code, 3 runs (15 to 30 atoms): 144 to 295 s each on 16 vCPUs (Intel Xeon).", "r²SCAN transmission in our DFT code, 2 runs (72 atoms): 340 to 3,254 s each on 16 vCPUs (AMD EPYC, Intel Xeon).", "PBEsol transmission in our DFT code, 2 runs (72 atoms): 313 to 3,029 s each on 16 vCPUs (AMD EPYC, Intel Xeon).", "LAK transmission in our DFT code, 2 runs (72 atoms): 1,343 to 2,315 s each on 16 vCPUs (Intel Xeon).", "PBEsol+SOC transmission in our DFT code (72 atoms): 1,298 s on 32 vCPUs (AMD EPYC).", "PBEsol+SOC transmission in our DFT code (72 atoms): 455 s on one H100."]}